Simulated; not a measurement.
{"formula": "Sr3Pd8Ag", "space_group": "R3m", "property": "optical response and colour of a metal", "method": {"name": "r²SCAN", "program": "dft", "known_error": "In our tests on 21 metals, its reflectance near 633 nm missed the measured one by 4 percentage points in the median, but by 19 to 28 in copper, TiN and AuAl₂, and in an earlier test by 38 in VN."}, "notes": ["The spectrum is that of independent particles, without local fields or spin–orbit coupling. The free electrons' damping isn't calculated, but taken as 0.1 eV. The transitions between bands are smeared by 0.1 eV, and their lifetimes, which would smooth peaks and dips, are left out.", "A reflectance is a flat surface's at normal incidence, and the colour is that of its mirror reflection in daylight. They and ε are means over polarisations. The film is free-standing and has that mean ε, and the sunlight is AM1.5G. The sphere is far smaller than the wavelength, and a value for a range is a mean over photon energy.", "The lowest plasmon is taken as the first energy at which ε₁ rises through zero with an ε₂ under 2, or under 5 if that zero is sharp. The strongest peak of energy loss can lie far higher. Over 8 eV ε₁ often grazes zero, so the plasmon can be many eV wide, and another zero could have counted. Its energy hasn't been tested against measurement."], "values": {"unscreened_plasma_energy_of_free_electrons_eV": 3.14, "least_unscreened_plasma_energy_over_polarisations_eV": 2.79, "polarisation_of_plasmon_and_onset": "across c", "lowest_plasmon_eV": 8.8, "interband_onset_eV": null, "reflectance_percent": {"450 nm": 48, "550 nm": 53, "633 nm": 57, "650 nm": 58}, "permittivity_at_633_nm": {"ε1": -4.6, "ε2": 16}, "interband_ε2": {"0.5 eV": 57, "0.75 eV": 34, "1 eV": 35, "1.25 eV": 27, "1.5 eV": 24, "2 eV": 16, "3 eV": 9.5, "5 eV": 5.7}, "plasmonic_quality_−ε1/ε2_at_633_nm": 0.28, "colour_CIELAB": {"L*": 78, "a*": 0, "b*": 5, "C*": 5}, "sunlight_absorbed_by_an_opaque_piece_percent": 43, "daylight_through_a_10_nm_film_percent": 30, "width_of_hyperbolic_range_eV": 0.0, "absorption_of_a_small_sphere_in_water_um2_per_um3": {"400 to 700 nm": 22, "700 to 1350 nm": 5.6}, "mean_interband_ε2_from_800_to_2500_nm": 32}, "structure": {"cell": {"a": 5.481, "c": 26.773}, "sites": [["Sr", "3a", 0, 0, 0], ["Sr", "3a", 0, 0, 0.1289], ["Sr", "3a", 0, 0, 0.5133], ["Pd", "3a", 0, 0, 0.317], ["Pd", "3a", 0, 0, 0.8173], ["Pd", "9b", 0.1671, 0.8329, 0.3994], ["Pd", "9b", 0.1667, 0.8333, 0.9018], ["Ag", "3a", 0, 0, 0.6362]], "relaxed_in": "r²SCAN", "starting_structure": "a calculated one from the Alexandria database"}, "ground_state": {"method": "r²SCAN", "program": "dft", "energy_above_hull_meV_per_atom": 25, "magnetic_order": "none"}, "notes_on_the_results": {"notes": ["The free electrons' plasma energy is 3.14 eV (3.3 across c and 2.8 along c). The plasmon is given for light polarised across c, where the crystal conducts best. That polarisation's ε₁ first rises through zero at 0.75 eV, but with an ε₂ of 36 that is too damped to count as a plasmon. The lowest zero that is sharp, or has little loss, is the plasmon at 8.80 eV.", "For light polarised across c, the ε₂ of the transitions between bands is already over 1 at 0.3 eV, the lowest energy that is looked at, so no onset is given. A clear window, in which it stays under 1 just above the plasmon, is looked for only where the plasmon lies under 5 eV.", "At 633 nm, depending on the polarisation, it reflects 56% across c and 58% along c, a contrast of 2 points.", "The absorption of a small sphere of it in water has no strong, clear peak between 0.5 and 5 eV, but rises to 75 μm² per μm³ by 5 eV. The sphere's plasmon needs ε₁ near −3.5 and a small ε₂.", "From 0.76 eV to 1.00 eV, ε₁ is negative for one polarisation and positive for another. But to count as hyperbolic it has to be larger in size than ε₂ in both, and no such range is 0.05 eV wide. Within that stretch it comes nearest at 0.84 eV, where ε is 1.4 + 37i across c and −4.5 + 33i along c."]}, "run_times": {"this_property": ["r²SCAN single point with independent-particle optics (12 atoms, 256 k-points, 221 bands, k·p interpolation between the k-points): 3.5 min on 4 vCPUs (AMD EPYC)."]}}